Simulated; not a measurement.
{"formula": "CoSi2", "space_group": "Fm-3m", "property": "electron–phonon coupling and superconductivity", "method": {"name": "Harmonic phonons and their coupling to the electrons by linear response in r²SCAN, without spin–orbit coupling, and then the isotropic Eliashberg equations, with an assumed μ* of 0.13, the conventional value (arXiv:cond-mat/9604124), which we take at the phonons' root mean square energy", "program": "dft", "known_error": "In our tests on 39 superconductors it gave 0.3 to 5.5 times the measured transition temperature, and typically 1.3 times, on 20 its λ was typically 1.5 times the value inferred from experiment, and a few metals that hardly superconduct, or don't, got transitions of up to 12 K."}, "notes": ["The mesh of phonons stands for a supercell 15 Å wide. The electrons' smearing of 0.4 eV, with which the phonons were calculated, can hide a weak charge-density wave.", "Our own script gets the gap at 0 K, which is Δ and not 2Δ, from the isotropic transition by Mitrović's fit, the coherence length from that gap, and the penetration depth from λ and the plasma energy, as means over directions for a crystal without defects."], "caution": "Some of these results are doubtful; see the notes after them.", "values": {"electron_phonon_coupling_lambda": 0.39, "lambda_by_the_element_that_moves": {"Co": 0.16, "Si": 0.23}, "three_lowest_branches_share_of_lambda_percent": 52, "most_strongly_coupled_share_of_the_zone_that_gives_half_of_lambda_percent": 36, "superconducting_temperature_K": 0.4, "superconducting_temperature_at_other_mu_star_K": {"0.10": 1.0, "0.16": 0.12}, "superconducting_temperature_anisotropic_K": 0.48, "superconducting_temperature_by_mcmillans_formula_K": 0.48, "superconducting_temperature_by_allen_and_dynes_formula_K": 0.49, "superconducting_gap_meV": 0.06, "london_penetration_depth_nm": 36, "coherence_length_nm": 2000, "sommerfeld_coefficient_with_phonon_enhancement_mJ_per_K2_per_mol_of_formula_units": 3.1, "states_of_both_spins_at_fermi_level_per_eV_per_atom": 0.32, "plasma_energy_eV": 6.6, "root_mean_square_fermi_speed_1e6_m_per_s": 0.8, "coupling_weighted_logarithmic_mean_phonon_energy_meV": 27, "coupling_weighted_root_mean_square_phonon_energy_meV": 34, "lambda_times_mean_square_phonon_energy_meV2": 440, "phonon_energy_below_which_half_of_lambda_lies_meV": 33, "highest_phonon_energy_meV": 49}, "measured": ["The measured resistivity is 15 μΩ cm, including a residual 2.5 μΩ cm, at 290 K, by four-probe resistance measurement, on an epitaxial film (Chiu et al., arXiv:1702.05566, 2017).", "The measured superconducting critical temperature is 1.45 ± 0.1 K, for thicknesses of about 35 nm or more, from the electrical resistance, on films on silicon (Chiu et al., arXiv:2401.17601, 2024).", "Another published value of the superconducting critical temperature is about 1.2 K (quoted by Fang et al., arXiv:2101.08437, 2021).", "A measured resistivity includes scattering by defects, and in a magnet by spins.", "Measured: Sommerfeld coefficient 1.23 mJ/(K²·mol of atoms) (low-temperature specific heat).", "Measured: plasma energy 5.8 eV (optical).", "Measured: superconducting temperature 1.4 K.", "Measured: superconducting temperature 1.4 K (zero magnetic field)."], "structure": {"cell": {"a": 5.315}, "sites": [["Co", "4a", 0, 0, 0], ["Si", "8c", 0.25, 0.25, 0.25]], "relaxed_in": "r²SCAN", "starting_structure": "a measured one from the Crystallography Open Database"}, "ground_state": {"method": "r²SCAN", "program": "dft", "energy_above_hull_meV_per_atom": 0, "magnetic_order": "none"}, "notes_on_the_results": {"notes": ["The anisotropic transition temperature is from equations that let the gap vary over the Fermi surface, and follow the density of states away from the Fermi level. At a quarter of that temperature, the middle 90% of the states at the Fermi level have gaps of 0.054 to 0.094 meV, a spread of 58% of their mean. With a transition under 1 K, that spread is unsure, and isn't among the values.", "With an eighth of the points on the mesh for the Fermi surface, λ comes out within 1%, and the transition within 0.1 K. The full mesh's density of states is within 3% of the converged one. The phonons' own mesh wasn't refined."]}, "run_times": {"this_property": ["r²SCAN single point (3 atoms, 6×6×6 k-mesh): 1 s on 4 vCPUs (AMD EPYC).", "r²SCAN relaxation, 2 runs (3 atoms, 2 steps): 2 s (1,024 k-points) and 5 s (18×18×18 k-mesh) on 4 vCPUs (AMD EPYC).", "r²SCAN DFPT electron–phonon coupling with its ground state, Boltzmann resistivity and Eliashberg equations (3 atoms, 12×12×12 k-mesh, 4×4×4 q-mesh, 32×32×32 fine k- and q-mesh): 6.1 min on 16 vCPUs (AMD EPYC).", "Together these used 98 vCPU-minutes."]}}